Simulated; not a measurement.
{"formula": "CsTmMnCl6", "space_group": "P312", "property": "effective masses", "method": {"name": "r²SCAN+U+rVV10 without spin–orbit coupling or phonons, as the bare bands' conductivity masses, averaged over each edge's carriers at 300 K", "program": "Our DFT code and BoltzTraP2 26.3.1"}, "notes": ["A carrier's mass is the harmonic mean over directions.", "The distance to the next band is the least at one k-point, among the states within 0.1 eV of the edge.", "A density-of-states mass is that of one band with both spins which would hold as many carriers.", "Real 4f levels, which are left out, can lie within the gap, and then take the place of a band edge.", "The moments are held in their order, which a real crystal may have lost at 300 K. Another order, even of nearly the same energy, can halve or double a heavy mass.", "These masses can depend strongly on the U, and with the same U two codes differed by a quarter in one of our tests. Real carriers in such a crystal may hop as small polarons, which are left out.", "Coordinates of k are in the reciprocal axes of the conventional cell.", "The remaining notes are on the crystal's structure and ground state.", "Tm is calculated as trivalent, with its 4f electrons held in the core, so their moment and levels are left out. Its PAW file is pslibrary's, regenerated with an added f projector that was set by agreement with VASP.", "Tm's empty 4f level may really lie below the conduction band, and narrow the gap.", "In our tests on five chlorides and bromides, the gap in r²SCAN with a U was up to 1.5 eV too narrow.", "r²SCAN+U+rVV10 can choose the wrong magnetic order, or give one to a crystal that really has none."], "caution": "Some of these results are doubtful; see the notes after them.", "structure": {"cell": {"a": 6.66, "c": 7.689}, "sites": [["Cs", "1a", 0, 0, 0], ["Tm", "1d", "1/3", "2/3", 0.5], ["Mn", "1f", "2/3", "1/3", 0.5], ["Cl", "6l", 0.3753, 0.0056, 0.3077]], "relaxed_in": "r²SCAN+U+rVV10 (U = 1.7 eV on Mn)", "starting_structure": "a calculated one from the Alexandria database"}, "values": {"electron_mass_mₑ": 6.0, "electron_masses_by_direction_mₑ": {"in the ab plane": 4.4, "along c": 22}, "electron_density_of_states_mass_mₑ": 7.9, "effective_density_of_conduction_states_at_300_K_per_cm3": 5.6e+20, "conduction_bottom_at": "M", "distance_to_the_next_conduction_band_of_its_spin_eV": 0.0, "distance_to_the_conduction_bottom_of_the_other_spin_eV": 0.13, "hole_mass_mₑ": 12, "hole_masses_by_direction_mₑ": {"in the ab plane": 9.7, "along c": 19}, "hole_density_of_states_mass_mₑ": 10, "effective_density_of_valence_states_at_300_K_per_cm3": 7.9e+20, "valence_top_at": "near k = (0, 0, 0.1)", "distance_to_the_next_valence_band_of_its_spin_eV": 0.0, "distance_to_the_valence_top_of_the_other_spin_eV": 1.05}, "ground_state": {"method": "r²SCAN+U+rVV10", "program": "our DFT code", "energy_above_hull_meV_per_atom": 32, "magnetic_order_without_4f_moments": "ferromagnetic", "kind_of_order_is_decided_in_this_method": false}, "notes_on_the_results": {"notes": ["The remaining notes are on the crystal's structure and ground state.", "The magnetic order is undecided, since the lowest states are too close to rank with confidence.", "The gap depends on the order: in r²SCAN+U+rVV10 and on the same k-points, another state, with opposed spins and no net moment, has a gap that is 0.08 eV wider."], "on_the_method": {"known_error": "We have no test on magnets or on bands as narrow as its electrons' and holes', whose masses depend strongly on the functional and the U, and whose real carriers often hop as small polarons."}}, "run_times": {"this_property": ["Our DFT code, r²SCAN+U+rVV10 single point with band energies, 6 runs (9 atoms, 192 k-points, spin-polarised): from 6 s (bands at 1 k-point) to 76 s (bands at 320 k-points) on 16 vCPUs, summing to 4.0 min.", "BoltzTraP2, band interpolation and Boltzmann transport (9 atoms, 6 bands, 278 irreducible k-points): 6 s on 4 vCPUs (AMD EPYC).", "Together these used 65 vCPU-minutes."]}}